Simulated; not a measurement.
{"series": "cyclo[C(C(CH3)2)CHCHC(CH3)CHCH]* + O* → cyclo[C(C(CH2)(CH3))CHCHC(CH3)CHCH]* + OH*, on the clean faces of conductors", "what_changes": "the face", "about": "These values are gathered from the members' own records, and the series may have further members that aren't given here. A pair of members is compared in the methods that have both. The methods disagree on it if two put it in opposite orders, each by more than any stated margin, and it's otherwise too close to tell if one is within that margin. Signs are counted likewise. A percentage is null where the mean size is within the margin. Agreement between methods doesn't show that they're right.", "quantities": [{"quantity": "the reaction's energy, in eV", "methods_and_checks": ["Plane-wave PAW DFT. rev-vdW-DF2 made the structures and vibrations, from starts that learned potentials proposed, and r²SCAN+rVV10, optB88-vdW and RPBE are single points on those structures. optB88-vdW is close kin to rev-vdW-DF2, so their agreement shows little, and RPBE has no dispersion, so it binds large fragments too weakly. A star marks what is adsorbed. Each fragment is alone in its cell on a clean face, where a film that grows is crowded and rough. Energies are electronic, with no zero-point energy unless they say so. Against 9 binding energies of H, O and small molecules on Ru, Rh and Ir, derived from measurements, the mean absolute error was 0.33 eV (29% of the mean size) in rev-vdW-DF2, 0.49 (43%) in r²SCAN+rVV10, 0.33 (29%) in optB88-vdW and 0.29 (25%) in RPBE. In rev-vdW-DF2, all of them were too strong. RPBE's error is mostly that of NH₃ and two alkanes, which it binds too weakly or not at all. In rev-vdW-DF2, 7 differences between them of over 0.2 eV (0.61 on average) were 25% off, and 100% had the right sign. So rev-vdW-DF2 missed our pass mark (0.2 eV and 25%, with differences under 50% off and 85% right in sign). Trends between faces are barely tested. No measured case had a halogen, a precursor or a large ligand, or was on Mo or a compound."], "members": [{"member": "Ru(0001)", "rev-vdW-DF2": 0.24, "r²SCAN+rVV10": 0.23, "optB88-vdW": 0.36, "RPBE": 0.36}, {"member": "Ru(10-11)", "rev-vdW-DF2": -0.05, "r²SCAN+rVV10": -0.16, "optB88-vdW": 0.03, "RPBE": 0.11}], "agreement": {"margin": 0.05, "all methods but RPBE": {"on_each_member's_sign": {"agree": 1, "disagree": 0, "too_close_to_tell": 1}, "on_each_pair's_order": {"agree": 1, "disagree": 0}}, "all methods": {"on_each_member's_sign": {"agree": 1, "disagree": 1}, "on_each_pair's_order": {"agree": 1, "disagree": 0}}, "r²SCAN+rVV10 against rev-vdW-DF2": {"on_each_member's_sign": {"agree": 1, "disagree": 0, "too_close_to_tell": 1}, "on_each_pair's_order": {"agree": 1, "disagree": 0}, "mean_difference": -0.06, "mean_absolute_difference_as_percent_of_the_mean_size": 41.4, "mean_absolute_difference_in_changes_between_members_as_percent_of_their_mean_size": 34.5}, "optB88-vdW against rev-vdW-DF2": {"on_each_member's_sign": {"agree": 1, "disagree": 0, "too_close_to_tell": 1}, "on_each_pair's_order": {"agree": 1, "disagree": 0}, "mean_difference": 0.1, "mean_absolute_difference_as_percent_of_the_mean_size": 69.0, "mean_absolute_difference_in_changes_between_members_as_percent_of_their_mean_size": 13.8}, "RPBE against rev-vdW-DF2": {"on_each_member's_sign": {"agree": 1, "disagree": 0, "too_close_to_tell": 1}, "on_each_pair's_order": {"agree": 1, "disagree": 0}, "mean_difference": 0.14, "mean_absolute_difference_as_percent_of_the_mean_size": 96.6, "mean_absolute_difference_in_changes_between_members_as_percent_of_their_mean_size": 13.8}}}, {"quantity": "the barrier, as the rise from the reactants to the highest of them, the top and the products, in eV", "methods_and_checks": ["Plane-wave PAW DFT. rev-vdW-DF2 made the structures and vibrations, from starts that learned potentials proposed, and r²SCAN+rVV10, optB88-vdW and RPBE are single points on those structures. optB88-vdW is close kin to rev-vdW-DF2, so their agreement shows little, and RPBE has no dispersion, so it binds large fragments too weakly. A star marks what is adsorbed. Each fragment is alone in its cell on a clean face, where a film that grows is crowded and rough. Energies are electronic, with no zero-point energy unless they say so. Against 15 barriers of small molecules on Ru, Rh, Ir and NiAl, derived from measurements (three are those of functionals that match molecular beams, one of them RPBE), the mean absolute error was 0.41 eV (46% of the mean size) in rev-vdW-DF2, 0.50 (55%) in r²SCAN+rVV10, 0.35 (39%) in optB88-vdW and 0.16 (18%) in RPBE. On average rev-vdW-DF2 put the 7 from the gas 0.56 eV (77%) too low, the 5 splittings on the surface 0.29 eV (31%) too low and the 3 recombinations 0.28 eV (22%) too high. In rev-vdW-DF2, 29 differences between them of over 0.2 eV (0.87 on average) were 58% off, and 86% had the right sign. So rev-vdW-DF2 missed our pass mark (0.2 eV and 25%, with differences under 50% off and 85% right in sign). RPBE met it. Trends between faces are barely tested. No measured case had a halogen, a precursor or a large ligand, or was on Mo or a silicide."], "members": [{"member": "Ru(0001)", "rev-vdW-DF2": 1.48, "r²SCAN+rVV10": 1.56, "optB88-vdW": 1.57, "RPBE": 1.6}, {"member": "Ru(10-11)", "rev-vdW-DF2": 1.17, "r²SCAN+rVV10": 1.17, "optB88-vdW": 1.26, "RPBE": 1.37}], "agreement": {"margin": 0.05, "all methods but RPBE": {"on_each_member's_sign": {"agree": 2, "disagree": 0}, "on_each_pair's_order": {"agree": 1, "disagree": 0}}, "all methods": {"on_each_member's_sign": {"agree": 2, "disagree": 0}, "on_each_pair's_order": {"agree": 1, "disagree": 0}}, "r²SCAN+rVV10 against rev-vdW-DF2": {"on_each_member's_sign": {"agree": 2, "disagree": 0}, "on_each_pair's_order": {"agree": 1, "disagree": 0}, "mean_difference": 0.04, "mean_absolute_difference_as_percent_of_the_mean_size": 3.0, "mean_absolute_difference_in_changes_between_members_as_percent_of_their_mean_size": 25.8}, "optB88-vdW against rev-vdW-DF2": {"on_each_member's_sign": {"agree": 2, "disagree": 0}, "on_each_pair's_order": {"agree": 1, "disagree": 0}, "mean_difference": 0.09, "mean_absolute_difference_as_percent_of_the_mean_size": 6.8, "mean_absolute_difference_in_changes_between_members_as_percent_of_their_mean_size": 0.0}, "RPBE against rev-vdW-DF2": {"on_each_member's_sign": {"agree": 2, "disagree": 0}, "on_each_pair's_order": {"agree": 1, "disagree": 0}, "mean_difference": 0.16, "mean_absolute_difference_as_percent_of_the_mean_size": 12.1, "mean_absolute_difference_in_changes_between_members_as_percent_of_their_mean_size": 25.8}}}]}